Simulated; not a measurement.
{"formula": "YPdPt4Al2", "space_group": "I4/mmm", "property": "Bader charges", "method": {"name": "r²SCAN, with Bader's analysis of the density", "program": "our DFT code", "known_error": "In our tests on over 100 crystals, our DFT code's and VASP's mean charges of an element differed by 0.01 e in the median, and by about 0.3 e at most, in perchlorates, where our DFT code's match a calculation with all the electrons."}, "notes": ["A Bader charge is not an oxidation state: in a salt it's usually smaller, and in an alloy it also counts how the atoms share the space.", "Our own script averages the atoms' charges, and gives any maximum of the density on a bond between two like atoms of a non-metal or metalloid to those atoms.", "Electrons between the atoms, as in an electride, count as an atom's unless the density has a maximum there.", "The values leave out spin–orbit coupling."], "structure": {"cell": {"a": 4.09, "c": 15.087}, "sites": [["Y", "2a", 0, 0, 0], ["Pd", "2b", 0, 0, 0.5], ["Pt", "8g", 0, 0.5, 0.1442], ["Al", "4e", 0, 0, 0.2525]], "relaxed_in": "r²SCAN", "starting_structure": "a calculated one, made by putting other elements into a structure from the Materials Project or the Crystallography Open Database and relaxing it with the learned potential PET-OMat"}, "values": {"mean_charges_e": {"Y": 1.8, "Pd": -0.41, "Pt": -1.47, "Al": 2.24}, "mean_basin_volumes_Å3": {"Y": 12.9, "Pd": 17.9, "Pt": 21.6, "Al": 4.4}}, "ground_state": {"method": "r²SCAN", "program": "our DFT code", "energy_above_hull_meV_per_atom": 0, "magnetic_order": "none"}, "run_times": {"this_property": ["Our DFT code, r²SCAN single point with Bader charges (8 atoms, 800 k-points): 18 s on 4 vCPUs (AMD EPYC)."]}}